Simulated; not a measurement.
{"formula": "CuInSnSe4", "space_group": "I-4", "property": "surface energy and band edges", "of": {"face": "(0 0 1)", "terminations": ["Sn, with 2 Se at 1.35 Å beneath it as cut", "2 Se, with CuIn at 1.47 Å beneath it as cut"]}, "method": {"name": "r²SCAN+rVV10 on a slab, with HSE06 for the band edges that are marked so", "program": "dft", "known_error": "In our tests on ten faces, ionisation energies were on average 0.4 eV off in HSE06 and 0.8 in r²SCAN, and up to 1.1 and 1.7 too low (MgO), and seven faces' affinities 0.3 and 0.4 eV off on average, and up to 0.9 and 1.2; the surface energy is untested."}, "notes": ["The cut breaks 6.1 Sn–Se (2.56 Å) bonds per nm², for the two new faces together.", "The slab's two sides differ, so its energy and stress are their means, and any pair of numbers is in the order of the terminations.", "The slab is bare and stoichiometric. A learned potential (PET-OMat) chose its cut and starting positions, from which r²SCAN+rVV10 relaxed it, with its middle held. A reconstruction may have been missed.", "The values leave out spin–orbit coupling.", "The remaining notes are on the crystal's structure and ground state.", "r²SCAN+rVV10 puts Cu's and Ag's filled d levels too high, so such a compound's gap is typically 0.6 to 1.1 eV too narrow, and can close."], "caution": "Some of these results are doubtful; see the notes after them.", "values": {"mean_surface_energy_J_per_m2": 0.62, "ionisation_energy_eV": [4.68, 5.53], "electron_affinity_eV": [4.07, 4.92], "ionisation_energy_hse06_eV": [5.03, 5.92], "electron_affinity_hse06_eV": [3.76, 4.66], "mean_tensile_surface_stress_averaged_over_directions_N_per_m": 1.1, "outer_atoms_move_out_from_slab_middle_A": [{"Sn": -0.29}, {"Se": -0.15}]}, "structure": {"cell": {"a": 5.715, "c": 11.284}, "sites": [["Cu", "2a", 0, 0, 0], ["In", "2b", 0, 0, 0.5], ["Sn", "2c", 0, 0.5, 0.25], ["Se", "8g", 0.2154, 0.2548, 0.8693]], "relaxed_in": "r²SCAN+rVV10", "starting_structure": "a calculated one from the Materials Project", "slab": {"atoms": 56, "thickness_A": 22.6, "surface_cell": {"a": 8.08, "b": 8.08, "gamma": 90.0}}}, "ground_state": {"method": "r²SCAN+rVV10", "program": "dft", "energy_above_hull_meV_per_atom": 14, "magnetic_order": "none"}, "notes_on_the_results": {"notes": ["Relaxing forms new Se–Se bonds of 2.44 Å, and doubles the face's cell.", "It moves Sn atoms by up to 1.3 Å, so the values are of a face that has rearranged, and may no longer end as it was cut.", "Another cut of this face gives 0.57 J/m², as the mean of its two sides."]}, "run_times": {"this_property": ["The learned potential PET-OMat, first guess at the structure, which DFT may not use (7 atoms): 8 s on 4 vCPUs (Intel Xeon).", "The learned potential PET-OMat, screening and relaxations of candidate slabs, 3 runs (at most 128 atoms): from 51 s (1 face) to 4.5 min (14 faces) on 16 vCPUs, summing to 6.5 min.", "r²SCAN+rVV10 relaxation in a fixed cell (28 atoms, 8 k-points, cell with vacuum, 6 steps): 2.4 min on 4 vCPUs (Intel Xeon 6975P-C).", "r²SCAN+rVV10 single point, 3 runs: from 16 s (7 atoms, 180 k-points) to 2.9 min (7 atoms, 1,040 k-points) on 4 vCPUs (Intel Xeon), summing to 4.8 min.", "r²SCAN+rVV10 single point (14 atoms, 650 k-points): 7 s on one H100 GPU.", "r²SCAN+rVV10 single point (14 atoms, 90 k-points): 14 s on 16 vCPUs (AMD EPYC).", "r²SCAN+rVV10 relaxation in a fixed cell, 8 runs (cell with vacuum): from 63 s (42 atoms, 8 k-points, 5 steps) to 9.2 min (56 atoms, 21 k-points, 7 steps) on 16 vCPUs (Intel Xeon), summing to 27 min.", "r²SCAN+rVV10 single point, 22 runs: from 17 s (28 atoms, 6 k-points, cell with vacuum) to 8.8 min (56 atoms, 50 k-points, cell with vacuum) on 16 vCPUs (Intel Xeon), summing to 51 min.", "r²SCAN+rVV10 single point, 2 runs: 51 s (7 atoms, 175 k-points) and 1.9 min (14 atoms, 105 k-points) on 4 vCPUs (Intel Xeon).", "r²SCAN+rVV10 single point with band energies, 3 runs (cell with vacuum): from 2.3 min (42 atoms, 15 k-points, bands at 18 k-points) to 4.6 min (56 atoms, 15 k-points, bands at 22 k-points) on 16 vCPUs (Intel Xeon), summing to 9.9 min.", "r²SCAN+rVV10 single point with band energies, 2 runs (7 atoms, bands at 1 k-point): 12 s (75 k-points) and 16 s (5×5×5 k-mesh) on 4 vCPUs (Intel Xeon).", "HSE06 single point with band energies (7 atoms, 75 k-points, bands at 1 k-point): 25 s on 16 vCPUs (Intel Xeon).", "HSE06 single point, 4 runs (cell with vacuum): from 71 s (28 atoms, 6 k-points) to 18 min (42 atoms, 8 k-points) on 16 vCPUs, summing to 26 min.", "Together these used 33 vCPU-hours and 7 s of an H100.", "These runs were for 5 cuts of its faces together."]}}